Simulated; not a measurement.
{"formula": "Ba2LaSbO6", "space_group": "C2/m", "property": "Mössbauer parameters", "of": {"nucleus": "121Sb"}, "method": {"name": "r²SCAN", "program": "dft", "known_error": "In our tests its isomer shifts missed 16 measured ones by 0.5 mm/s on average, and its quadrupole couplings missed 83 measured ones of various elements, three of them Sb's, by 10% in the median."}, "notes": ["The parameters are for atoms at rest. Velocities are for the γ ray of 37.13 keV. The coupling is eQVzz, for the ground level's tabulated quadrupole moment Q of −543 mb (Stone, IAEA, INDC(NDS)-0833, 2021).", "The isomer shift is against InSb, from the density at the nucleus by a straight line that is fitted to the measured shifts of 16 sites. In our tests that line put InSb itself at +0.47 mm/s, and not at zero. How well it ranks similar crystals hasn't been tested.", "Spin–orbit coupling is left out, which can move the gradients at and beside Sb. In our tests it moved some heavy elements' by next to nothing, and Bi's in Bi₂Se₃ by over half.", "The remaining notes are on the crystal's structure and ground state.", "The gap in r²SCAN is typically 20 to 30% too narrow, by our tests."], "structure": {"cell": {"a": 10.554, "b": 6.095, "c": 6.152, "beta": 125.24}, "sites": [["Ba", "4i", 0.2481, 0, 0.7441], ["La", "2a", 0, 0, 0], ["Sb", "2d", 0, 0.5, 0.5], ["O", "4i", 0.2721, 0, 0.2139], ["O", "8j", 0.0312, 0.2689, 0.3045]], "relaxed_in": "r²SCAN", "starting_structure": "a guess, made by putting other elements into a known structure and scaling its cell"}, "values": {"sites": {"Sb": {"isomer_shift_mm_per_s": 8.02, "quadrupole_coupling_mm_per_s": 0.12, "Vzz_1e21_V_per_m2": -0.28, "asymmetry": 0.73, "Vzz_axis": "at 54° to its shortest bond (to O)"}}}, "ground_state": {"method": "r²SCAN", "program": "dft", "energy_above_hull_meV_per_atom": 0, "magnetic_order": "none"}, "notes_on_the_results": {"notes": ["By Löwdin's projections, Sb's valence shell holds 0.97 s and 1.81 p electrons, of which the p orbital along the axis of Vzz holds 0.60 electrons, and the two across it 0.60 each on average. These counts move charge from anions to cations, so they compare only between sites with like neighbours, and to about 0.03 electron. In our tests an imbalance of under 0.2 electron followed the gradient poorly. In a few test crystals an s electron was worth about −19 mm/s of shift, and a p electron +1.", "The remaining notes are on the crystal's structure and ground state.", "The crystal's relaxation began in space group P2_1/c with 20 atoms in the primitive cell, and ended within 0.03 Å of the higher symmetry of space group C2/m."]}, "run_times": {"this_property": ["r²SCAN single point with electric field gradients (10 atoms, 6×6×6 k-mesh): 9 s on 4 vCPUs (AMD EPYC).", "r²SCAN single point (10 atoms, 6×6×6 k-mesh): 26 s on 4 vCPUs (Intel Xeon).", "Together these used 2.3 vCPU-minutes."]}}